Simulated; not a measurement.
{"formula": "Sr2Ag2Au", "space_group": "C2/m", "property": "Bader charges", "method": {"name": "r²SCAN, with Bader's analysis of the density", "program": "our DFT code", "known_error": "In our tests on over 100 crystals, our DFT code's and VASP's mean charges of an element differed by 0.01 e in the median, and by about 0.3 e at most, in perchlorates, where our DFT code's match a calculation with all the electrons."}, "notes": ["Sites are numbered by element in the order of the structure's list, and are given only where an element's atoms differ by 0.05 e or more.", "A Bader charge is not an oxidation state: in a salt it's usually smaller, and in an alloy it also counts how the atoms share the space.", "Our own script averages the atoms' charges, and gives any maximum of the density on a bond between two like atoms of a non-metal or metalloid to those atoms.", "Electrons between the atoms, as in an electride, count as an atom's unless the density has a maximum there.", "The values leave out spin–orbit coupling."], "values": {"mean_charges_e": {"Sr": 1.36, "Ag": -0.82, "Au": -1.08}, "charges_of_unlike_sites_e": {"Ag1": -0.52, "Ag2": -1.12}, "mean_basin_volumes_Å3": {"Sr": 21.4, "Ag": 32.3, "Au": 31.7}}, "structure": {"cell": {"a": 11.362, "b": 4.627, "c": 11.79, "beta": 116.23}, "sites": [["Sr", "4i", 0.0258, 0, 0.3458], ["Sr", "4i", 0.1962, 0, 0.1207], ["Ag", "4i", 0.3622, 0, 0.4419], ["Ag", "4i", 0.4817, 0, 0.1105], ["Au", "4i", 0.2774, 0, 0.6677]], "relaxed_in": "r²SCAN", "starting_structure": "a calculated one from the Alexandria database"}, "ground_state": {"method": "r²SCAN", "program": "our DFT code", "energy_above_hull_meV_per_atom": 39, "magnetic_order": "none"}, "run_times": {"this_property": ["Our DFT code, r²SCAN single point with Bader charges (10 atoms, 384 k-points): 19 s on 16 vCPUs (AMD EPYC)."]}}